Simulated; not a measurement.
{"formula": "YInBr6", "space_group": "C2", "property": "phonon spectrum", "method": {"name": "harmonic phonons by finite displacements in r²SCAN+rVV10", "program": "The DFT code for the forces and phonopy 4.13 for the dynamical matrices, with our own scripts for the force constants, their interpolation and the sums", "known_error": "In our tests of r²SCAN on insulators without moments, the highest optical frequency at Γ, without any longitudinal shift, was typically 1.3% from the measured one (91 crystals) and the entropy at 298 K 1.2% (62), with nine in ten within about 6 and 4%, but one soft polar mode was 30% too low. Those tests had phonopy's usual interpolation, and not this one, which hasn't been tested against measurement. It's least sure for the softest sound waves, which it can make too stiff or too soft, and so for the displacements, above all in layers, chains or molecules."}, "notes": ["The force constants are from frozen waves at 6 distinct wavevectors, on a superlattice that is at least 13 Å across.", "The LO–TO splitting is from Born charges and ε∞ found by perturbation theory with r²SCAN.", "The optical frequencies at Γ are without the shift of the longitudinal modes.", "The sums over the modes are given whether or not the crystal survives to each temperature, and leave out anharmonicity and thermal expansion.", "An instability between the calculated wavevectors could be missed, as could a weak one to a uniform strain.", "The Debye temperature is that of a Debye spectrum with the same mean frequency, and can lie far from the usual one, which rests on the sound waves.", "Wavevectors q are in the reciprocal axes of the conventional cell. After ≡ comes the shortest equivalent one.", "The remaining notes are on the crystal's structure and ground state.", "The gap of a halide in r²SCAN+rVV10 is typically 25 to 35% too narrow, by our tests."], "structure": {"cell": {"a": 6.889, "b": 11.922, "c": 6.739, "beta": 109.65}, "sites": [["Y", "2a", 0, 0, 0], ["In", "2a", 0, 0.3325, 0], ["Br", "4c", 0.2333, 0.1719, 0.2513], ["Br", "4c", 0.2379, 0.3358, 0.7553], ["Br", "4c", 0.2546, 0.9903, 0.7525]], "relaxed_in": "r²SCAN+rVV10", "starting_structure": "a calculated one from the Open Quantum Materials Database"}, "values": {"has_imaginary_modes": false, "highest_frequency_cm-1": 237, "optical_frequencies_at_gamma_cm-1": [44, 50, 53, 65, 74, 75, 77, 96, 96, 109, 113, 137, 137, 161, 162, 163, 167, 168, 202, 202, 215], "highest_longitudinal_frequency_at_gamma_cm-1": 237, "frequencies_at_zone_boundary_cm-1": {"q = (0, 0, 1/2)": [19, 19, 39, 45, 50, 52, 65, 71, 76, 76, 96, 96, 109, 109, 136, 139, 158, 163, 164, 166, 167, 202, 202, 237], "q = (1, 0, 0) ≡ (0, 1, 0)": [19, 32, 37, 52, 55, 60, 62, 65, 67, 77, 92, 96, 110, 117, 141, 142, 155, 160, 164, 175, 187, 195, 216, 226], "q = (1/2, 1/2, 0)": [24, 32, 37, 53, 59, 59, 63, 64, 69, 76, 89, 93, 113, 116, 141, 146, 156, 160, 163, 173, 186, 197, 211, 223], "q = (1/2, 1/2, 1/2)": [26, 33, 39, 48, 55, 60, 63, 65, 70, 73, 88, 96, 112, 115, 142, 143, 156, 160, 164, 173, 182, 202, 215, 218], "q = (1, 0, 1/2) ≡ (0, 1, 1/2)": [29, 32, 42, 51, 57, 59, 63, 64, 71, 72, 86, 93, 114, 117, 145, 145, 156, 160, 163, 175, 178, 205, 211, 213]}, "dispersion_cm-1": {"(ζ, 0, 0)": {"ζ = 0": [0, 0, 0, 44, 50, 53, 65, 74, 77, 80, 96, 96, 110, 113, 137, 140, 161, 163, 163, 167, 193, 202, 209, 228], "ζ = 1/4*": [15, 18, 31, 45, 54, 54, 63, 69, 75, 83, 91, 94, 111, 114, 137, 143, 160, 161, 164, 169, 188, 203, 210, 225], "ζ = 1/2*": [29, 34, 41, 48, 52, 61, 61, 62, 72, 82, 85, 94, 110, 118, 142, 147, 157, 160, 163, 173, 180, 200, 212, 223], "ζ = 3/4*": [33, 36, 39, 48, 53, 56, 60, 63, 75, 81, 86, 95, 110, 118, 144, 146, 157, 160, 162, 175, 180, 198, 215, 224], "ζ = 1": [19, 32, 37, 52, 55, 60, 62, 65, 67, 77, 92, 96, 110, 117, 141, 142, 155, 160, 164, 175, 187, 195, 216, 226]}, "(0, ζ, 0)": {"ζ = 0": [0, 0, 0, 44, 50, 53, 65, 74, 75, 84, 96, 96, 109, 114, 137, 140, 161, 161, 165, 168, 191, 202, 215, 226], "ζ = 1/4*": [8, 10, 19, 44, 51, 53, 63, 73, 75, 84, 95, 96, 110, 115, 137, 140, 161, 161, 165, 169, 191, 203, 213, 226], "ζ = 1/2*": [15, 19, 37, 44, 51, 54, 61, 70, 74, 84, 92, 96, 110, 116, 138, 140, 159, 160, 165, 171, 189, 202, 212, 226], "ζ = 3/4*": [19, 26, 42, 49, 53, 56, 61, 66, 71, 80, 92, 96, 110, 116, 140, 141, 156, 160, 164, 174, 188, 198, 215, 226], "ζ = 1": [19, 32, 37, 52, 55, 60, 62, 65, 67, 77, 92, 96, 110, 117, 141, 142, 155, 160, 164, 175, 187, 195, 216, 226]}, "(0, 0, ζ)": {"ζ = 0": [0, 0, 0, 45, 50, 53, 65, 74, 75, 77, 96, 96, 109, 113, 137, 137, 161, 162, 163, 167, 168, 202, 202, 237], "ζ = 1/8*": [7, 7, 14, 45, 50, 53, 65, 73, 76, 77, 96, 96, 109, 112, 136, 138, 161, 162, 163, 166, 168, 202, 202, 237], "ζ = 1/4*": [13, 13, 27, 45, 51, 52, 65, 72, 76, 77, 96, 96, 109, 111, 136, 138, 159, 162, 164, 165, 168, 202, 202, 237], "ζ = 3/8*": [17, 17, 36, 45, 50, 51, 65, 71, 76, 76, 96, 96, 109, 110, 136, 138, 158, 163, 164, 165, 167, 202, 202, 237], "ζ = 1/2": [19, 19, 39, 45, 50, 52, 65, 71, 76, 76, 96, 96, 109, 109, 136, 139, 158, 163, 164, 166, 167, 202, 202, 237]}}, "density_of_states": {"bin_width_cm-1": 20, "percent_of_modes": [1, 10, 14, 14, 11, 8, 2, 12, 13, 3, 9, 3]}, "mean_frequency_cm-1": 112, "mean_frequency_by_element_cm-1": {"Y": 143, "In": 121, "Br": 106}, "debye_temperature_of_the_mean_frequency_K": 215, "widest_gap_cm-1": 14, "branch_groups": [{"branches": 12, "range_cm-1": [0, 97], "kinetic_energy_percent": {"Br": 77, "In": 13, "Y": 10}}, {"branches": 2, "range_cm-1": [108, 122], "kinetic_energy_percent": {"Br": 99}}, {"branches": 2, "range_cm-1": [136, 149], "kinetic_energy_percent": {"Br": 97}}, {"branches": 8, "range_cm-1": [155, 237], "kinetic_energy_percent": {"Br": 61, "Y": 22, "In": 18}}], "zero_point_energy_meV_per_atom": 20.9, "vibrational_free_energy_meV_per_atom": {"50 K": 19, "100 K": 11, "200 K": -18, "298 K": -60, "600 K": -230, "1000 K": -517}, "vibrational_entropy_J_per_K_mol_atoms": {"50 K": 9.2, "100 K": 20.4, "200 K": 35.5, "298 K": 45.0, "600 K": 62.2, "1000 K": 74.9}, "isochoric_heat_capacity_J_per_K_mol_atoms": {"50 K": 12.5, "100 K": 19.6, "200 K": 23.3, "298 K": 24.2, "600 K": 24.8, "1000 K": 24.9}, "isochoric_specific_heat_at_298_K_J_per_g_K": 0.283, "mean_on_site_force_constant_N_per_m": {"Y": 136, "In": 128, "Br": 66}, "rms_displacement_along_one_axis_at_298_K_Å": {"Y": 0.149, "In": 0.142, "Br": 0.162}, "rms_displacement_along_one_axis_at_0_K_Å": {"Y": 0.047, "In": 0.044, "Br": 0.054}, "rms_displacement_by_axis_at_298_K_Å": {"Y": {"a": 0.135, "b": 0.133, "c": 0.171}, "In": {"a": 0.137, "b": 0.135, "c": 0.15}, "Br": {"a": 0.164, "b": 0.162, "c": 0.161}}}, "ground_state": {"method": "r²SCAN+rVV10", "program": "dft", "energy_above_hull_meV_per_atom": 12, "magnetic_order": "none"}, "notes_on_the_results": {"notes": ["For the interpolation, each force constant, apart from the dipoles' part, which is summed by Ewald's method, is shared among its pair's periodic images, with weights that fall as the seventh power of their distance, and the shares are then adjusted to meet Born and Huang's conditions of rotational invariance and zero stress. That leaves the modes at the superlattice's own wavevectors as they were calculated.", "The zone's boundary is listed only where a wave doubles the cell. The softest mode there has 69% of its kinetic energy on Br, 18% on In and 13% on Y, and moves the atoms mostly along b.", "The dispersion's lines are in the reciprocal axes of the conventional cell, and run from Γ up to the wave that doubles the primitive cell. A point with * is interpolated, which is least sure for the lowest branches, and can make a real mode imaginary, or an imaginary one real. At ζ = 0 the longitudinal modes have their shift for that direction."]}, "run_times": {"this_property": ["r²SCAN+rVV10 single point, 27 runs (8 atoms, 4×4×4 k-mesh): 16 to 29 s each on 4 vCPUs (Intel Xeon), summing to 9.9 min.", "r²SCAN+rVV10 single point, 89 runs (16 atoms, 32 k-points): 8 to 23 s each on 16 vCPUs, summing to 19 min.", "r²SCAN DFPT permittivity and Born charges with their ground state (8 atoms, 36 k-points, further k-points of its own for the field's response): 12 s on 16 vCPUs (AMD EPYC).", "phonopy, phonon spectrum and thermal properties from given force constants (8 atoms): 3 s on 4 vCPUs (AMD EPYC).", "phonopy, phonon spectrum and thermal properties from given force constants (8 atoms): 6 s on 1 vCPU (Intel Xeon).", "phonopy, phonon density of states from given force constants (8 atoms): 2 s on 1 vCPU (Intel Xeon).", "phonopy, phonon dispersion from given force constants (8 atoms): 1 s on 1 vCPU (Intel Xeon).", "Together these used 5.9 vCPU-hours."]}}